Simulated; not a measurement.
{"material": "amorphous Si₄₂Se₅₈", "nominal_atomic_percent": {"Se": 58.0, "Si": 42.0}, "how_its_cells_were_made": "A learned potential (a NEP) cooled 6 melts of about 100 atoms (starting temperature 1200 K) at 0.7 K/ps, under 0.3 GPa, and another, PET-MAD, annealed them. VASP, in r²SCAN+rVV10 without spin, then relaxed each glass's atoms and volume at 0 K. The melts were cooled under a load, which was chosen to bring six trial glasses near their measured densities. So fast a quench leaves more disorder than a real glass has, and the composition may really crystallise or unmix.", "cells": 6, "density": {"method": "The volume that VASP's r²SCAN+rVV10 gave after the learned potential's quench.", "known_error": "It was about 4% under the measured density in 32 chalcogenide glasses and films.", "g_per_cm3": 3.14}, "thermal_conductivity": {"method": "Calculated by the harmonic theory of Allen and Feldman, in r²SCAN+rVV10 without spin, by our plane-wave PAW DFT code. That relaxed each cell's atoms again at its volume, to 0.003 eV/Å, and found its force constants by perturbation theory, at 300 eV and Γ. They were interpolated to 4×4×4 wavevectors, with the long-ranged forces of the Born charges. A mode's diffusivity sums its couplings to the others by the heat flux, and we gave that sum's delta function a Gaussian's standard deviation of 0.55 to 0.57 meV, which is four spacings of the lower half of the modes. The modes have Bose–Einstein statistics, and the structure is frozen at every temperature. Anharmonicity, the long free paths of sound waves, any electrons' heat and a film's interfaces are left out.", "known_error": "It usually reads low, and it failed its check on changes. For about 35 chalcogenide glasses and films at room temperature, it gave a median of about 0.75 of the measured value, and 0.6 to 1.15 for eight in ten. Most bulk selenides read about 0.7, as did Ge₂Sb₂Te₅, the best-measured film, while one laboratory's films and two Te-rich glasses mostly read high. It followed the changes among bulk Ge–Ga–Se glasses, but among like tellurides it did worse than assuming none. Other temperatures are unchecked, and many such glasses soften or crystallise below 600 K.", "numerical_tests": "In tests on about ten chalcogenide cells, another k-point moved the value at 300 K by up to 4%, and the recommended 500 eV by about 1% at most. Leaving out the Born charges' forces lowered it by 2 to 6%. VASP's force constants, with our own sum, gave 7% more in one cell. Twice the atoms moved GeSe₂'s by −1 ± 3%.", "at_300_k_w_per_m_k": 0.172, "its_standard_error_over_the_cells": 0.007, "by_cell_at_300_k_w_per_m_k": {"1": 0.148, "2": 0.202, "3": 0.169, "4": 0.162, "5": 0.181, "6": 0.172}, "thermal_diffusivity_at_300_k_mm2_per_s": 0.145, "by_temperature_w_per_m_k": {"100 K": 0.134, "150 K": 0.151, "200 K": 0.162, "250 K": 0.168, "300 K": 0.172, "400 K": 0.177, "500 K": 0.18, "600 K": 0.181}}, "minimum_thermal_conductivity": {"method": "Cahill and Pohl's formula, for comparison, with the speeds of sound from Voigt's averages of VASP's r²SCAN+rVV10 elastic constants. For those a learned potential proposed how the ions follow a strain.", "known_error": "It reads high. For about 35 chalcogenides, the value at 300 K was a median 1.3 times the measured one, and 1.1 to 2.1 for eight in ten. Such cells' Young's moduli average about 14% under the measured ones, so the speeds are probably a little low.", "longitudinal_and_transverse_speeds_km_per_s": [2.68, 1.54], "at_300_k_w_per_m_k": 0.32, "at_high_temperature_w_per_m_k": 0.33}, "thermodynamics": {"method": "Our harmonic sums over the same r²SCAN+rVV10 modes of our DFT code, at constant volume.", "known_error": "They weren't checked against measurements. They leave out anharmonicity, expansion, the glass transition and the configurational entropy.", "heat_capacity_j_per_g_k": {"100 K": 0.228, "150 K": 0.291, "200 K": 0.333, "250 K": 0.361, "300 K": 0.379, "400 K": 0.4, "500 K": 0.411, "600 K": 0.418}, "vibrational_entropy_at_300_k_j_per_k_and_mole_of_atoms": 32.3, "zero_point_energy_mev_per_atom": 42.6}, "vibrations": {"method": "Our sums over the same harmonic r²SCAN+rVV10 modes and Allen–Feldman diffusivities of our DFT code, with the cells pooled. A participation ratio is 1 where all atoms share a mode's energy equally.", "known_error": "They weren't checked against measurements. In four cells of various glasses, VASP's wavenumbers agreed within about 5 cm⁻¹ (root mean square). So small a cell describes the lowest band poorly, and overstates a localised mode's participation ratio.", "columns": ["per cent of the modes", "their mean diffusivity in mm²/s", "per cent of the conductivity at 300 K", "their mean participation ratio at Γ", "per cent of the infrared intensity at Γ, by the Born charges of every cell"], "by_wavenumber_per_cm": {"0 to 50": [10.0, 0.384, 30.3, 0.32, 0.1], "50 to 100": [18.4, 0.202, 28.9, 0.33, 0.7], "100 to 150": [17.3, 0.14, 18.6, 0.38, 1.4], "150 to 200": [8.5, 0.083, 5.3, 0.28, 1.7], "200 to 250": [6.5, 0.037, 1.7, 0.16, 4.2], "250 to 300": [3.3, 0.022, 0.5, 0.14, 6.3], "300 to 350": [4.6, 0.024, 0.7, 0.11, 11.7], "350 to 400": [7.9, 0.111, 5.3, 0.18, 47.0], "400 to 450": [10.7, 0.097, 5.8, 0.21, 16.5], "450 to 500": [9.3, 0.052, 2.5, 0.15, 8.3], "500 to 550": [3.3, 0.017, 0.3, 0.06, 2.1], "550 to 600": [0.2, 0.001, 0.0, 0.03, 0.1]}}, "dielectric_response": {"method": "Perturbation theory in r²SCAN+rVV10 by our DFT code, on one shifted k-point, with the ions' part from the harmonic modes at Γ. One soft mode can dominate that part in a cell, so these are medians over every cell.", "known_error": "These weren't checked against measurements, and defect levels in a quenched cell's gap can inflate them. In 99 chalcogenide cells the electronic constant was a median 6% above that of a method in VASP, and the static one 9%.", "electronic_dielectric_constant": 5.13, "static_dielectric_constant": 6.56, "mean_born_charges_e": {"Se": -1.21, "Si": 1.67}}, "run_times": ["r²SCAN+rVV10 relaxation, perturbation theory with a field and Allen–Feldman sums in our DFT code, 6 runs (100 atoms): 662 to 989 s each on 16 vCPUs (AMD EPYC)."]}